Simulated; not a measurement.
{"formula": "Rb2GeF6", "space_group": "P6_3mc", "property": "effective masses", "method": {"name": "r²SCAN without spin–orbit coupling or phonons, as the bare bands' conductivity masses, averaged over each edge's carriers at 300 K", "program": "The DFT code and BoltzTraP2 26.3.1", "known_error": "We have no test on bands as narrow as its holes', whose masses depend strongly on the functional, and whose real carriers often hop as small polarons, while in our tests the electrons' masses of 12 semiconductors were 8% off HSE06's."}, "notes": ["A carrier's mass is the harmonic mean over directions.", "The distance to the next band is the least at one k-point, among the states within 0.1 eV of the edge.", "The remaining notes are on the crystal's structure and ground state.", "The gap of a halide in r²SCAN is typically 25 to 35% too narrow, by our tests."], "structure": {"cell": {"a": 5.928, "c": 9.618}, "sites": [["Rb", "2a", 0, 0, 0], ["Rb", "2b", "1/3", "2/3", 0.2228], ["Ge", "2b", "1/3", "2/3", 0.8402], ["F", "6c", 0.1873, 0.8127, 0.7358], ["F", "6c", 0.4762, 0.5238, 0.9503]], "relaxed_in": "r²SCAN", "starting_structure": "a measured one from the Crystallography Open Database"}, "values": {"electron_mass_mₑ": 0.62, "electron_masses_by_direction_mₑ": {"in the ab plane": 0.62, "along c": 0.63}, "electron_density_of_states_mass_mₑ": 0.61, "effective_density_of_conduction_states_at_300_K_per_cm3": 1.2e+19, "conduction_bottom_at": "Γ", "distance_to_the_next_conduction_band_eV": 0.99, "hole_mass_mₑ": 29, "hole_masses_by_direction_mₑ": {"in the ab plane": 28, "along c": 30}, "hole_density_of_states_mass_mₑ": 30, "effective_density_of_valence_states_at_300_K_per_cm3": 4.2e+21, "valence_top_at": "Γ", "distance_to_the_next_valence_band_eV": 0.0}, "ground_state": {"method": "r²SCAN", "program": "dft", "energy_above_hull_meV_per_atom": 0, "magnetic_order": "none"}, "notes_on_the_results": {"notes": ["Two bands meet at the valence top.", "The interpolation failed our checks on a uniform k-mesh of 245 points, so these masses are from one of 600, with any finer points near the band edges."]}, "run_times": {"this_property": ["r²SCAN single point with band energies, 2 runs (18 atoms, 48 k-points): 14 s (bands at 24 k-points) and 22 s (bands at 23 k-points) on 4 vCPUs (AMD EPYC).", "r²SCAN single point with band energies, 8 runs (18 atoms, 48 k-points): from 12 s (bands at 47 k-points) to 37 s (bands at 320 k-points) on 16 vCPUs (AMD EPYC), summing to 3.1 min.", "BoltzTraP2, band interpolation and Boltzmann transport, 2 runs (18 atoms, 8 bands): 6 s (70 irreducible k-points) and 7 s (269 irreducible k-points) on 4 vCPUs (Intel Xeon).", "Together these used 53 vCPU-minutes."]}}